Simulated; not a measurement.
{"formula": "Fe2PdPt8", "space_group": "C2/m", "property": "plasma frequency and Fermi velocity", "method": {"name": "r²SCAN", "program": "The DFT code and BoltzTraP2 26.3.1", "known_error": "In our tests on 28 metals, its plasma frequencies missed the measured ones by 13% in the median and were mostly too high, most of all in the magnets Fe and FeSn, at 1.7 and 2.6 times the measured."}, "notes": ["BoltzTraP2 interpolated the bands from 7352 irreducible k-points. The sums over the Fermi surface are at 300 K, without spin–orbit coupling. The plasma frequency is Drude's, unscreened. All electrons are taken to have one mean free path λ, which isn't calculated. Correlations that make electrons heavier are left out.", "These are the figures of the magnetic order that is given, and can change much with that order.", "The remaining notes are on the crystal's structure and ground state.", "r²SCAN puts the magnetic metals Cr, Fe and Co too low in energy beside many of their compounds, so one that has been made can seem unstable, most of all where that element is among its competing phases.", "r²SCAN can give a metal moments that are too large, or that the real one lacks, and can choose the wrong order."], "structure": {"cell": {"a": 14.015, "b": 3.894, "c": 6.228, "beta": 106.2}, "sites": [["Fe", "4i", 0.2739, 0, 0.3509], ["Pd", "2a", 0, 0, 0], ["Pt", "4i", 0.0991, 0, 0.462], ["Pt", "4i", 0.1822, 0, 0.9149], ["Pt", "4i", 0.3555, 0, 0.7945], ["Pt", "4i", 0.4521, 0, 0.2736]], "relaxed_in": "r²SCAN", "starting_structure": "a calculated one from the Alexandria database"}, "values": {"plasma_frequency_eV": 3.89, "rms_fermi_velocity_1e5_m_per_s": 3.42, "resistivity_times_mean_free_path_1e-16_ohm_m2": 13.1, "lowest_plasma_frequency_eV": 3.43, "highest_plasma_frequency_eV": 4.16, "resistivity_times_mean_free_path_along_best_axis_1e-16_ohm_m2": 10.6, "resistivity_times_mean_free_path_along_worst_axis_1e-16_ohm_m2": 17.6, "spin_polarisation_of_current_percent": 30}, "ground_state": {"method": "r²SCAN", "program": "dft", "energy_above_hull_meV_per_atom": 31, "magnetic_order": "ferromagnetic"}, "notes_on_the_results": {"notes": ["The plasma frequency is 4.16 eV along b, 4.04 normal to the ab plane and 3.43 along a, with a root mean square of 3.89.", "The resistivity times λ is 10.6 × 10⁻¹⁶ Ω m² along b, 12.8 at 7° from the normal to the ab plane and 17.6 at 7° from a, with a harmonic mean of 13.1.", "The mean plasma frequency is 3.13 eV for the majority spin and 2.31 eV for the minority spin, which add in squares. In these sums the two spins have 0.29 and 0.45 states per eV and atom, with root-mean-square velocities of 4.41 and 2.60 × 10⁵ m/s. With one relaxation time, the current's spin polarisation is 30%, in favour of the majority spin."]}, "run_times": {"this_property": ["r²SCAN single point with band energies, 38 runs (11 atoms, 588 k-points, spin-polarised): from 30 s (bands at 367 k-points) to 1.9 min (bands at 320 k-points) on 16 vCPUs, summing to 32 min.", "BoltzTraP2, band interpolation and Boltzmann transport, 4 runs (11 atoms): from 9 s (16 bands, 128 irreducible k-points) to 67 s (17 bands, 2,740 irreducible k-points) on 4 vCPUs (AMD EPYC), summing to 1.9 min.", "BoltzTraP2, band interpolation and Boltzmann transport (11 atoms, 17 bands, 7,352 irreducible k-points): 2.5 min on 32 vCPUs (Intel Xeon).", "Together these used 10 vCPU-hours."]}}